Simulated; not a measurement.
{"formula": "Ga7Te10", "space_group": "R32", "property": "second-order optical susceptibility", "method": {"name": "r²SCAN perturbation theory to third order, for the electrons at low frequency with the ions held, on the structure from r²SCAN+rVV10", "program": "The DFT code, with our own scripts for the figures over directions", "known_error": "In our tests on CdTe, ZnGeP₂, GaAs and ZnO, whose gaps in r²SCAN are under 1.5 eV, the largest entries were 1.2, 1.2, 1.35 and 3.2 times those measured with infrared light (ZnO's by Zu et al., arXiv:2304.14532), and a smaller entry was far rougher."}, "notes": ["The response has local fields but no excitons, and keeps r²SCAN's own gap, which is about 1.3 eV on its k-mesh, though a mesh can miss the band edges.", "d is half of χ⁽²⁾, in Voigt's notation with x along a and z along c. Symmetry, and Kleinman's at low frequency, gives the entries that aren't listed, and all change sign in the inverted crystal.", "A powder's d is Kurtz and Perry's root mean square over orientations, which ignores phase matching. The largest d is a size, without its sign.", "The values leave out spin–orbit coupling.", "The remaining notes are on the crystal's structure and ground state.", "Without spin–orbit coupling, a narrow gap in r²SCAN+rVV10 of a compound of Sb, Te, Hg or Tl can be too wide as well as too narrow."], "values": {"powder_d_pm_per_V": 22.5, "largest_d_with_pump_and_harmonic_polarised_alike_pm_per_V": 32.6, "light_polarised_for_that_d": "along a", "d_pm_per_V": {"d11": -32.6}, "refractive_indices_for_light_polarised": {"across c": 2.964, "along c": 3.082}, "miller_ratio_pm_per_V": 0.044}, "structure": {"cell": {"a": 14.389, "c": 17.886}, "sites": [["Ga", "6c", 0, 0, 0.069], ["Ga", "18f", 0.0042, 0.4166, 0.7488], ["Ga", "18f", 0.0787, 0.1929, 0.2691], ["Te", "6c", 0, 0, 0.332], ["Te", "9d", 0.5872, 0, 0], ["Te", "9e", 0.1717, 0, 0.5], ["Te", "18f", 0.0316, 0.4665, 0.3954], ["Te", "18f", 0.0532, 0.8621, 0.1279]], "relaxed_in": "r²SCAN+rVV10", "starting_structure": "a measured one from the Crystallography Open Database"}, "ground_state": {"method": "r²SCAN+rVV10", "program": "dft", "energy_above_hull_meV_per_atom": 0, "magnetic_order": "none"}, "notes_on_the_results": {"notes": ["Miller's ratio is the powder's d over the cube of the mean linear susceptibility. The run bounds its own numerical error at 0.01 pm/V in an entry of d."]}, "run_times": {"this_property": ["r²SCAN DFPT Raman tensors and χ⁽²⁾ with their ground state (34 atoms, 3×3×3 k-mesh, 5×5×5 k-mesh for the density and further k-points of its own for the field's response): 39 min on 16 vCPUs (Intel Xeon)."]}}